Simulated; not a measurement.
{"formula": "Fe2NiSi", "space_group": "F-43m", "property": "Raman spectrum", "method": {"name": "harmonic modes at Γ, from force constants by displacements in r²SCAN", "program": "The DFT code, with our own scripts for the modes and their symmetries", "known_error": "In our tests on 8 metals, half of 23 measured Raman lines were met within 2.1%, but three were 13 to 15% off."}, "notes": ["Only a few kinds of bond are examined in naming a mode's motion, so it may also stretch others.", "The lines' areas aren't calculated.", "Scattering by magnons is left out.", "The k-points can move a metal's low modes far: in our tests a denser mesh raised one by half in one metal, and made a large imaginary one real in another.", "The remaining notes are on the crystal's structure and ground state.", "r²SCAN puts the magnetic metals Cr, Fe and Co too low in energy beside many of their compounds, so one that has been made can seem unstable, most of all where that element is among its competing phases.", "r²SCAN can give a metal moments that are too large, or that the real one lacks, and can choose the wrong order."], "caution": "Some of these results are doubtful; see the notes after them.", "structure": {"cell": {"a": 5.624}, "sites": [["Fe", "4a", 0, 0, 0], ["Fe", "4c", 0.25, 0.25, 0.25], ["Ni", "4b", 0.5, 0.5, 0.5], ["Si", "4d", 0.75, 0.75, 0.75]], "relaxed_in": "r²SCAN", "starting_structure": "a calculated one from the Materials Cloud three-dimensional crystals database, as copied in the data set Massive Atomic Diversity"}, "values": {"lines_allowed_by_symmetry": 3, "strongest_line_cm-1": null, "strongest_line_percent_of_area": null, "strongest_line_efficiency_1e-9_per_cm_per_sr": null, "total_efficiency_1e-9_per_cm_per_sr": null, "lines": [{"frequency_cm-1": 249, "symmetry": "T2", "kinetic_energy_and_motion": "Ni 67%, Fe 33%"}, {"frequency_cm-1": 275, "symmetry": "T2", "kinetic_energy_and_motion": "Fe 77%, Si 23%; stretches Fe–Si"}, {"frequency_cm-1": 327, "symmetry": "T2", "kinetic_energy_and_motion": "Si 63%, Fe 34%; stretches Fe–Si"}], "optical_modes_by_where_symmetry_allows_them": {"Raman and infrared": "3T2"}}, "ground_state": {"method": "r²SCAN", "program": "dft", "energy_above_hull_meV_per_atom": 13, "magnetic_order": "ferromagnetic"}, "notes_on_the_results": {"notes": ["In r²SCAN the crystal has no gap, so any laser would be in resonance.", "A separate calculation of its harmonic spectrum, by frozen waves, found no imaginary mode at its own wavevectors."]}, "run_times": {"this_property": ["r²SCAN finite-difference Γ-point phonons with their ground state (4 atoms, 17×17×17 k-mesh, spin-polarised): 2.3 min on 16 vCPUs (AMD EPYC)."]}}